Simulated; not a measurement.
{"formula": "NbN0.233S0.767", "space_group": "P-6m2", "property": "random alloy", "of": {"alloy": "NbN1-xSx", "x": 0.767}, "method": {"name": "r²SCAN on a special quasirandom cell of 60 atoms, at 0 K and without the entropy of mixing", "program": "The DFT code, and icet 4.0 for the arrangement", "known_error": "We have no test on such alloys, and in our tests on eight alloys of two metals, the mixing energy missed the measured or fitted one by 17 meV per atom on average, and by 48 in Cu–Au."}, "notes": ["Neither end member was found to have moments, and the cell was calculated without spin.", "The distances are means over each shared site's 6 nearest atoms.", "The formation energy is relative to bcc Nb, orthorhombic S₈ and N₂ molecules."], "structure": {"cell": {"a": 3.24, "c": 3.214}, "sites": [["Nb", "1a", 0, 0, 0], [{"N": 0.233, "S": 0.767}, "1d", "1/3", "2/3", 0.5]], "relaxed_in": "r²SCAN", "starting_structure": "one between the relaxed NbN and NbS, both begun in the structure of NbN, which is a calculated one from the Materials Project"}, "values": {"mixing_energy_meV_per_atom": 130.5, "interaction_parameter_eV_per_shared_site": 1.459, "formation_energy_eV_per_atom": -1.0, "density_g_per_cm3": 6.86, "volume_Å3_per_atom": 14.61, "volume_above_vegards_law_percent": 1.4, "mean_nearest_neighbour_distances_Å": {"Nb–N": 2.35, "Nb–S": 2.51}}, "ground_state": {"method": "r²SCAN", "program": "dft", "energy_above_hull_meV_per_atom": 233}, "notes_on_the_results": {"notes": ["Among measured and predicted phases the hull is of Nb3S4 (P6_3/m), Nb2N (P-31m) and NbN (P-62m), and lies 102 meV per atom below the end members in this structure, from which the mixing energy is taken.", "The mixing energy takes the end members on the cell's own k-points, and would be 130.0 meV per atom with them on their usual meshes. In our tests on small cells of metals, the k-points left errors of up to 4 meV per atom in the mixing energy.", "The structure is the supercell's average, in NbN's symmetry, and the atoms lie up to 0.33 Å from its sites. A learned potential took the relaxation's first steps, and DFT finished it."]}, "run_times": {"this_property": ["r²SCAN single point, 4 runs (2 atoms): from 4 s (8×8×8 k-mesh, spin-polarised) to 5 s (2,940 k-points, spin-polarised, light settings) on 4 vCPUs, summing to 18 s.", "r²SCAN relaxation, 2 runs (2 atoms): 5 s (17×17×17 k-mesh, 6 steps) and 10 s (11,132 k-points, 4 steps) on 4 vCPUs (Intel Xeon 6975P-C).", "r²SCAN single point with band energies, 4 runs (2 atoms, 2,366 k-points): from 3 s (bands at 6 k-points) to 12 s (bands at 642 k-points) on 4 vCPUs, summing to 27 s.", "The learned potential PET-MAD, first guess at the structure, which DFT may not use (2 atoms): 12 s on 4 vCPUs (AMD EPYC).", "r²SCAN single point, 13 runs: from 5 s (2 atoms, 7×7×7 k-mesh, spin-polarised) to 50 s (2 atoms, 3,600 k-points) on 4 vCPUs (Intel Xeon), summing to 3.8 min.", "r²SCAN single point (60 atoms, 120 k-points): 3.6 min on 16 vCPUs (Intel Xeon).", "r²SCAN relaxation, 2 runs (2 atoms): 17 s (15×15×15 k-mesh, 6 steps) and 26 s (20×20×20 k-mesh, 4 steps) on 4 vCPUs (Intel Xeon).", "r²SCAN relaxation (60 atoms, 48 k-points, 6 steps): 5.7 min on 16 vCPUs (Intel Xeon).", "r²SCAN single point with band energies (2 atoms, 12×12×12 k-mesh, bands at 492 k-points): 12 s on 4 vCPUs (Intel Xeon).", "The learned potential PET-MAD, relaxations of the shaken end members, with the choice of their supercell (60 atoms): 33 s on 4 vCPUs (AMD EPYC).", "icet and the learned potential PET-MAD, search for a special quasirandom structure, and its relaxation to start DFT from (60 atoms): 37 s on 4 vCPUs (AMD EPYC).", "Together these used 3.0 vCPU-hours.", "Its runs, timed or not, include those on its pure end members."]}}